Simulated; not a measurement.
{"formula": "Fe2SiO4", "space_group": "Pmc2_1", "property": "relaxed structure and ground state", "method": {"name": "rVV10", "program": "VASP 6.6.1", "in_general": "The crystal is relaxed with density functional theory in VASP, a plane-wave PAW code, using rVV10, a nonlocal van der Waals functional, with spin. DFT starts from a learned potential's guess (PET-MAD or PET-OMat) where that lies near the starting structure, and from the starting structure too where the guess goes far. A few collinear magnetic orders are tried wherever a moment survives, and the relaxation keeps the starting symmetry unless such an order lowers it. All this is at 0 K, for perfectly ordered crystals, without zero-point energy, spin–orbit coupling or a Hubbard U. VASP gives the energies, forces and stresses, and our own optimiser moves the atoms and the cell, with the stress corrected for the finite cutoff.", "caveats": ["This functional's exchange is a GGA's, which makes a magnetic insulator's gap far too narrow, or closes it. In our test rev-vdW-DF2 gave NiCl₂ 1.0 eV, where HSE06 gave 4.2.", "The ground state's runs didn't search the filling of the open d or f shell, so a state of lower energy, perhaps with a gap, may have been missed."]}, "notes": ["This functional's exchange is a GGA's, which makes a magnetic insulator's gap far too narrow, or closes it. In our test rev-vdW-DF2 gave NiCl₂ 1.0 eV, where HSE06 gave 4.2."], "values": {"volume_Å3_per_atom": 11.03, "density_g_per_cm3": 4.38, "formation_energy_eV_per_atom": -1.785, "band_gap_eV": 0.09, "least_direct_gap_eV": 0.09, "magnetic_order": "antiferromagnetic", "net_spin_moment_μB_per_formula_unit": 0.0, "largest_atomic_spin_moment_μB": 3.32}, "structure": {"cell": {"a": 5.952, "b": 4.957, "c": 10.47}, "sites": [["Fe", "2a", 0, 0.2278, 0], ["Fe", "2b", 0.5, 0.2703, 0.4448], ["Fe", "4c", 0.224, 0.243, 0.7169], ["Si", "2a", 0, 0.3248, 0.3217], ["Si", "2b", 0.5, 0.1808, 0.1292], ["O", "2a", 0, 0.0034, 0.8245], ["O", "2a", 0, 0.4371, 0.171], ["O", "2b", 0.5, 0.0412, 0.2742], ["O", "2b", 0.5, 0.4888, 0.629], ["O", "4c", 0.2193, 0.4762, 0.3877], ["O", "4c", 0.2812, 0.0294, 0.0588]], "relaxed_in": "rVV10", "starting_structure": "a measured one from the Crystallography Open Database", "before_relaxation": {"space_group": "Pnma", "cell": {"a": 10.471, "b": 6.086, "c": 4.818}, "sites": [["Fe", "4a", 0, 0, 0], ["Fe", "4c", 0.22, 0.25, 0.4853], ["Si", "4c", 0.4025, 0.25, 0.9292], ["O", "4c", 0.0471, 0.25, 0.7076], ["O", "4c", 0.4072, 0.25, 0.2687], ["O", "8d", 0.1637, 0.5383, 0.2884]]}}, "measured": ["Measured at 293 K, in space group Pnma: a = 10.471 Å, b = 6.086 Å and c = 4.818 Å (Smyth, American Mineralogist 60, 1092, 1975; COD 9000469). The relaxed volume is 0.6% larger. The relaxed crystal is less symmetric than the measured one: its cell's shape differs by strains of up to 2.6%, and its atoms are displaced by up to 0.17 Å."], "notes_on_the_results": {"notes": ["Relaxed Fe₂SiO₄: space group Pmc2_1, 28 atoms in the primitive cell, 11.03 Å³ per atom, 4.38 g/cm³", "The crystal began in space group Pnma with 28 atoms in the primitive cell, and lost some of that symmetry.", "Neighbours: Fe1 has 6 O at 2.04 to 2.29 Å [FeO₆ octahedron, uneven bonds, angles 70 to 111°]. Fe2 has 6 O at 2.05 to 2.31 Å [FeO₆ octahedron, uneven bonds, angles 69 to 109°]. Fe3 has 6 O at 2.11 to 2.27 Å and 1 Fe at 2.67 Å [FeO₆ octahedron, angles 72 to 113°]. Si1 and Si2 have 4 O at 1.63 to 1.67 Å [SiO₄ tetrahedron, angles 102 to 117°]. O1, O2, O3, O4, O5 and O6 have 1 Si at 1.63 to 1.67 Å and 3 Fe at 2.04 to 2.31 Å. The shortest Fe–Si distance is 2.75 Å and Si–Si 3.66 Å.", "Formation energy: −1.785 eV per atom, from ferromagnetic bcc Fe (space group Im-3m), Si (space group Fd-3m) and O₂ molecules.", "Magnetism: antiferromagnetic, with no net moment. Spins are parallel out to 3.29 Å, and opposed in all of the Fe1–Fe3 pairs at 3.52 Å and in all at 3.72 Å. The spins form alternating (010) layers, 2.5 Å apart. The moments within atomic spheres, whose radii are about 0.4 of each atom's shortest bond and so grow with it, are Fe3 ±3.27, Fe1 ±3.32, Fe2 ±3.31, O2 ±0.04, O1 ±0.11, O4 ±0.10 μB.", "This is the lowest state found from 32 collinear starts. On the structure to which parallel spins first relaxed, rougher runs with fewer k-points give the states these energies in meV per Fe, by the share of Fe–Fe pairs that are opposed: this order (none at 3.04 Å, none at 3.33 Å, all at 3.62 Å, none at 5.76 Å, all at 5.80 Å and none at 5.83 Å), −42; none at 3.04 Å, half at 3.33 Å, half at 3.62 Å, none at 5.76 Å, all at 5.80 Å and half at 5.83 Å, −33; none at 3.04 Å, half at 3.33 Å, half at 3.62 Å, none at 5.76 Å, none at 5.80 Å and half at 5.83 Å, −33; half at 3.04 Å, 1/4 at 3.33 Å, 3/4 at 3.62 Å, half at 5.76 Å, half at 5.80 Å and 1/4 at 5.83 Å, −29; all at 3.04 Å, half at 3.33 Å, half at 3.62 Å, all at 5.76 Å, none at 5.80 Å and half at 5.83 Å, −19.5; parallel, 0. With each relaxed and with the full k-points, this state lies 46 meV per Fe below parallel spins. The list leaves out further states, from −29 up.", "Parallel spins gain 10.4 meV per Fe by a distortion that changes the crystal's symmetry, to which an opposed order led, and the comparison allows for that.", "Band gap (rVV10): 0.09 eV, direct, at the zone-boundary point k = (0, 0.5, 0). The conduction bands are as low at the zone-boundary point k = (0.5, 0.5, 0), to within 0.01 eV. Here k is in the reciprocal axes of the conventional cell."]}, "run_times": {"this_calculation": ["The learned potential PET-OMat, first guess at the structure, which DFT may not use (28 atoms): 15 s on 4 vCPUs (AMD EPYC).", "VASP, rVV10 single point, 42 runs: from 1.9 min (28 atoms, 48 k-points, light settings) to 20 min (56 atoms, 24 k-points, spin-polarised, light settings) on 32 vCPUs, summing to 5.7 h.", "The learned potential PET-OMat, finite-difference Hessian to precondition DFT's relaxation, 5 runs (28 atoms): 6 to 13 s each on 4 vCPUs (AMD EPYC), summing to 46 s.", "VASP, rVV10 relaxation, 5 runs (28 atoms, spin-polarised): from 34 min (90 k-points, 5 steps) to 3.6 h (90 k-points, 11 steps) on 32 vCPUs (AMD EPYC), summing to 6.5 h.", "VASP, rVV10 single point with band energies (28 atoms, 150 k-points, bands at 186 k-points, spin-polarised): 53 min on 32 vCPUs (AMD EPYC).", "Together these used 418 vCPU-hours."]}}